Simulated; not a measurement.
{"material": "amorphous SiO₂/largely crystalline HfO₂ with an oxide layer of 50% Dy and 50% Ta", "family": "dipole layers between amorphous silica and largely crystalline hafnia", "design": {"dopant": "Ta", "codopant": "Dy", "share": 50}, "added_cations_1e14_per_cm2": {"Dy": 3.63, "Ta": 3.63}, "method": "Learned potentials made this structure. NEP89 quenched the two films, and PET-MAD relaxed them, and then, with every mass set to 25 u, melted the middle of the stack at 5000 K, held it at 3200 K for 4.5 ps, cooled it to 1400 K in 9 ps and then to 100 K, and relaxed it. r²SCAN in our DFT code at 500 eV (PAW, Γ point, dipole correction) then relaxed it for up to 12 steps, towards 0.12 eV/Å. Atoms tagged 0 stayed where the potentials put them, and those tagged 2 moved as one body. The undoped stacks' and crystalline oxides' values were calculated beforehand in our DFT code, with the same PAW files. A threshold shift is the vacuum step of a blank, which is the same stack with a layer of HfO₂, less this stack's. The learned potential is poor for open 4f shells, so it melted Y in place of Dy, and only the DFT relaxation tells the two apart. There Dy is trivalent, with its 4f electrons held in the core, so their levels are left out of the gap.", "check_against_measurements": "This method missed its check: for six elements, differences between mean shifts were 0.32 V off, where 0.25 was allowed and predicting no change gives 0.44. That supports a large change's direction, and not its size. The other quantities are unchecked. Measured with Dy alone, in other stacks: about −0.25 V from a 1 nm cap, of which an unknown share reached the interface (Van Elshocht et al., Journal of Vacuum Science and Technology B 27, 209, 2009).", "limits": "There is no silicon channel, gate metal or fixed charge, and the layer was put at the interface by hand. The potentials have no explicit long-range electrostatics. PET-MAD's energies favour large dipoles more than r²SCAN's do, so it probably exaggerates differences between layers. The slab's free faces can set its gap. The melt's height is fixed by an assumed volume for each oxide, which the added thickness mostly repeats.", "note": "This is one small glass. Its step scatters from glass to glass by 0.6 to 1.2 V, depending on the layer, so only the mean of many is a prediction. A state's shares are as our DFT code divides it among the atoms, and another division would give other shares.", "caution": "Some of these results are doubtful; see the notes after them.", "zero_of_the_shifts": "The blank only adds HfO₂ to HfO₂, which should shift nothing, yet its vacuum step lies 0.26 ± 0.05 V from that of the stack with no layer, for an unknown cause. So the zero of these shifts is unsure by about that much, and those from the blank were mostly more negative than the measured ones. This layer's mean shift is negative from the blank and positive from the stack with no layer, so the calculation doesn't show which way it moves a threshold.", "threshold_shift_of_all_cells_V": {"mean": -0.116, "standard_error": 0.074, "cells": 128, "mean_from_the_stack_with_no_layer": 0.149}, "r2SCAN": {"vacuum_step_hafnia_less_silica_eV": -0.13, "slab_gap_eV": 3.565, "highest_filled_state_shares": {"O": 0.93, "Si": 0.0, "Hf": 0.04, "Ta": 0.0, "Dy": 0.02}, "lowest_empty_state_shares": {"O": 0.35, "Si": 0.01, "Hf": 0.06, "Ta": 0.59, "Dy": 0.01}, "threshold_shift_V": -1.661, "largest_force_left_eV_per_angstrom": 0.116, "dopants": {"Dy": {"effective_coordination_number": 5.19, "oxygen_bond_angstrom": 2.246, "share_of_its_oxygens_on_Si": 0.39, "share_of_its_oxygens_on_Hf": 0.61}, "Ta": {"effective_coordination_number": 5.32, "oxygen_bond_angstrom": 1.958, "share_of_its_oxygens_on_Si": 0.21, "share_of_its_oxygens_on_Hf": 0.68}}, "Si_O_Si_bridges": 40, "oxygens_on_one_Si": 15, "O_O_bonds": 0}, "structure_from_the_learned_potentials": {"cell_angstrom": [10.5, 10.5, 30.0], "elements": "O O Si O Si O Si O O O O Si O Si O O Si O O O O O O Si O O O O Si O O O Si Si Si O O Si O O Si O Si O O Si Si O O Si O Si Si O Si Si O O O O O O O O O O O Si O O Si Si Hf O O Hf O Hf Hf O O O O O O Hf O Hf O O O O O Hf Hf O Hf Hf O O Hf Hf O O Hf Hf Hf O O Hf O Hf O O O O O O Hf Hf O O O Hf O Hf O O O O O O O O O O O O Hf O O O Hf Hf O O Ta Dy O Ta O O Dy O Ta O O O Dy O Ta Dy O O O O O O", "tags": "111000110001001010101111110011110111101001001100010100001011100110110101222222112212222211212222122111211211212111222212121211211121111121121121111111111111111111111111", "positions_angstrom": [[6.816, 2.421, 10.455], [2.939, 5.371, 10.322], [1.516, 5.902, 10.889], [10.055, 2.446, 9.255], [4.059, 4.326, 6.305], [10.076, 6.903, 8.097], [4.241, 9.087, 14.105], [9.038, 2.079, 12.959], [9.13, 8.247, 6.218], [6.52, 6.773, 8.06], [8.006, 0.011, 6.15], [5.961, 8.995, 11.605], [5.602, 4.932, 6.239], [1.937, 6.441, 5.997], [1.357, 7.325, 10.041], [5.473, 0.71, 6.888], [7.275, 5.329, 12.497], [7.048, 4.171, 8.292], [6.307, 0.012, 11.203], [9.766, 10.467, 8.003], [9.256, 0.613, 10.634], [5.622, 8.153, 10.235], [2.0, 0.109, 10.393], [2.94, 1.196, 9.768], [4.89, 3.845, 9.793], [10.01, 8.377, 11.639], [3.003, 5.303, 5.459], [2.064, 6.485, 7.622], [10.0, 1.15, 12.041], [7.772, 4.187, 13.523], [2.284, 2.929, 9.734], [2.633, 9.244, 13.942], [3.913, 1.186, 6.732], [8.572, 7.771, 11.548], [6.506, 3.87, 9.826], [9.254, 2.876, 15.443], [7.33, 8.521, 12.303], [9.46, 9.825, 6.513], [6.954, 4.933, 10.939], [7.665, 1.368, 8.345], [1.809, 9.397, 6.255], [8.14, 7.693, 9.952], [6.841, 5.403, 7.237], [6.835, 9.361, 8.264], [0.239, 0.068, 12.992], [0.627, 3.122, 10.246], [6.793, 7.977, 9.119], [0.389, 10.054, 5.729], [3.007, 0.001, 6.022], [5.746, 1.505, 11.277], [3.948, 2.685, 6.013], [3.43, 4.21, 9.351], [1.074, 7.456, 8.458], [0.328, 6.162, 5.692], [9.141, 1.09, 9.019], [9.542, 6.713, 6.57], [4.308, 1.403, 10.524], [3.537, 4.511, 7.786], [4.648, 8.833, 12.52], [10.377, 4.496, 13.809], [0.472, 4.724, 10.42], [3.166, 1.264, 8.177], [1.465, 8.93, 7.818], [1.526, 3.261, 16.401], [4.664, 7.785, 14.992], [2.218, 7.992, 5.493], [0.627, 2.284, 11.591], [9.129, 3.392, 13.93], [8.254, 5.712, 6.457], [5.514, 2.066, 12.738], [6.946, 0.243, 7.394], [2.592, 2.072, 16.183], [9.848, 8.831, 24.103], [2.844, 2.334, 22.535], [8.093, 4.738, 24.53], [8.096, 0.924, 23.015], [9.842, 2.336, 22.532], [4.595, 0.924, 23.018], [10.22, 3.712, 16.986], [8.525, 3.792, 20.294], [2.844, 7.582, 22.518], [1.096, 9.976, 24.535], [6.563, 1.909, 15.833], [8.099, 9.98, 24.536], [9.846, 5.054, 22.716], [6.346, 8.833, 24.107], [6.344, 10.309, 22.726], [1.097, 6.17, 22.998], [10.29, 4.847, 18.786], [7.714, 1.17, 20.895], [4.592, 9.979, 24.541], [1.205, 8.36, 17.318], [9.851, 7.582, 22.516], [2.846, 3.587, 24.116], [6.345, 3.59, 24.111], [8.093, 2.294, 24.487], [2.998, 1.76, 20.354], [9.844, 3.588, 24.114], [9.847, 10.308, 22.72], [4.365, 3.438, 20.499], [4.946, 1.854, 14.615], [6.519, 2.942, 20.487], [4.597, 2.292, 24.492], [7.23, 8.64, 15.74], [6.216, 7.337, 20.407], [1.096, 0.923, 23.014], [9.533, 8.228, 20.424], [2.072, 3.267, 19.422], [1.096, 7.534, 24.474], [2.982, 4.922, 20.284], [1.096, 4.732, 24.532], [0.064, 3.284, 20.391], [4.793, 0.929, 20.893], [9.409, 7.116, 18.705], [6.346, 5.055, 22.71], [8.098, 7.54, 24.469], [6.341, 2.335, 22.531], [2.847, 5.052, 22.718], [3.101, 8.609, 19.295], [8.096, 6.173, 22.996], [5.038, 10.336, 14.703], [4.597, 4.736, 24.532], [6.434, 4.608, 19.271], [2.845, 8.831, 24.106], [2.495, 0.016, 19.248], [5.922, 7.941, 16.961], [1.091, 2.289, 24.488], [4.518, 6.242, 20.854], [1.113, 4.924, 21.066], [6.507, 9.759, 18.011], [6.348, 7.585, 22.517], [5.582, 5.875, 16.42], [1.049, 1.492, 20.923], [1.111, 7.743, 19.92], [7.595, 8.925, 20.5], [8.099, 6.404, 20.857], [4.599, 7.539, 24.469], [6.859, 6.939, 18.536], [6.391, 10.487, 19.873], [2.846, 10.307, 22.722], [8.181, 4.476, 17.333], [4.911, 8.883, 20.194], [4.596, 6.171, 22.997], [0.474, 0.395, 18.28], [4.052, 8.348, 17.687], [2.536, 6.079, 18.659], [8.23, 5.347, 19.004], [0.892, 9.73, 15.255], [5.004, 3.931, 14.888], [0.8, 6.759, 18.146], [2.933, 1.832, 14.613], [1.523, 6.358, 12.403], [1.46, 9.024, 11.939], [4.037, 2.37, 16.864], [4.786, 5.755, 14.726], [6.325, 1.902, 18.837], [1.869, 0.678, 16.692], [0.439, 7.676, 14.46], [5.938, 3.521, 17.174], [9.973, 9.909, 19.612], [0.983, 5.954, 14.415], [7.637, 0.087, 16.359], [0.456, 5.72, 16.362], [5.912, 5.938, 13.173], [2.85, 5.736, 14.664], [9.826, 10.445, 16.705], [8.534, 6.319, 12.293], [10.241, 2.254, 18.481]]}, "structure_after_r2SCAN": {"cell_angstrom": [10.5, 10.5, 30.0], "elements": "O O Si O Si O Si O O O O Si O Si O O Si O O O O O O Si O O O O Si O O O Si Si Si O O Si O O Si O Si O O Si Si O O Si O Si Si O Si Si O O O O O O O O O O O Si O O Si Si Hf O O Hf O Hf Hf O O O O O O Hf O Hf O O O O O Hf Hf O Hf Hf O O Hf Hf O O Hf Hf Hf O O Hf O Hf O O O O O O Hf Hf O O O Hf O Hf O O O O O O O O O O O O Hf O O O Hf Hf O O Ta Dy O Ta O O Dy O Ta O O O Dy O Ta Dy O O O O O O", "tags": "111000110001001010101111110011110111101001001100010100001011100110110101222222112212222211212222122111211211212111222212121211211121111121121121111111111111111111111111", "positions_angstrom": [[6.79, 2.471, 10.432], [2.878, 5.411, 10.304], [1.442, 5.925, 10.857], [10.055, 2.446, 9.255], [4.059, 4.326, 6.305], [10.076, 6.903, 8.097], [4.057, 9.22, 13.952], [8.88, 2.166, 12.843], [9.13, 8.247, 6.218], [6.52, 6.773, 8.06], [8.006, 0.011, 6.15], [5.855, 9.062, 11.519], [5.602, 4.932, 6.239], [1.937, 6.441, 5.997], [1.31, 7.366, 10.041], [5.473, 0.71, 6.888], [7.123, 5.418, 12.456], [7.048, 4.171, 8.292], [6.254, 0.053, 11.068], [9.766, 10.467, 8.003], [9.218, 0.627, 10.618], [5.572, 8.159, 10.179], [1.923, 0.187, 10.373], [2.897, 1.243, 9.757], [4.865, 3.925, 9.818], [9.905, 8.436, 11.644], [3.003, 5.303, 5.459], [2.064, 6.485, 7.622], [9.906, 1.232, 12.019], [7.545, 4.234, 13.459], [2.249, 2.964, 9.72], [2.453, 9.342, 13.832], [3.913, 1.186, 6.732], [8.471, 7.829, 11.584], [6.482, 3.919, 9.82], [8.957, 2.873, 15.359], [7.197, 8.592, 12.267], [9.46, 9.825, 6.513], [6.947, 5.02, 10.876], [7.665, 1.368, 8.345], [1.809, 9.397, 6.255], [8.113, 7.694, 9.973], [6.841, 5.403, 7.237], [6.835, 9.361, 8.264], [0.104, 0.144, 12.974], [0.598, 3.154, 10.24], [6.793, 7.977, 9.119], [0.389, 10.054, 5.729], [3.007, 0.001, 6.022], [5.711, 1.546, 11.229], [3.948, 2.685, 6.013], [3.406, 4.248, 9.357], [1.074, 7.456, 8.458], [0.328, 6.162, 5.692], [9.141, 1.09, 9.019], [9.542, 6.713, 6.57], [4.264, 1.476, 10.492], [3.537, 4.511, 7.786], [4.485, 9.014, 12.364], [10.143, 4.543, 13.783], [0.414, 4.756, 10.341], [3.166, 1.264, 8.177], [1.465, 8.93, 7.818], [1.213, 3.435, 16.155], [4.512, 7.894, 14.76], [2.218, 7.992, 5.493], [0.562, 2.352, 11.602], [8.903, 3.443, 13.863], [8.254, 5.712, 6.457], [5.458, 2.084, 12.685], [6.946, 0.243, 7.394], [2.284, 2.241, 15.956], [9.477, 9.086, 23.848], [2.474, 2.589, 22.279], [7.722, 4.993, 24.275], [7.726, 1.179, 22.76], [9.472, 2.591, 22.276], [4.224, 1.179, 22.763], [9.919, 3.901, 16.801], [8.162, 4.03, 20.067], [2.474, 7.836, 22.263], [0.725, 10.231, 24.28], [6.29, 2.063, 15.688], [7.728, 10.235, 24.281], [9.476, 5.309, 22.46], [5.976, 9.088, 23.852], [5.974, 10.563, 22.471], [0.727, 6.424, 22.743], [9.948, 5.069, 18.596], [7.339, 1.401, 20.642], [4.222, 10.234, 24.286], [0.968, 8.525, 17.161], [9.48, 7.837, 22.26], [2.476, 3.842, 23.861], [5.975, 3.845, 23.856], [7.723, 2.549, 24.232], [2.64, 1.972, 20.093], [9.474, 3.843, 23.858], [9.477, 10.563, 22.464], [4.017, 3.65, 20.246], [4.685, 1.962, 14.5], [6.157, 3.164, 20.245], [4.227, 2.547, 24.236], [7.054, 8.785, 15.541], [5.85, 7.573, 20.164], [0.726, 1.178, 22.758], [9.147, 8.448, 20.181], [1.72, 3.493, 19.171], [0.725, 7.788, 24.219], [2.637, 5.132, 20.085], [0.726, 4.987, 24.276], [-0.313, 3.505, 20.175], [4.432, 1.155, 20.636], [9.039, 7.338, 18.447], [5.975, 5.31, 22.455], [7.728, 7.794, 24.214], [5.971, 2.59, 22.276], [2.477, 5.307, 22.462], [2.764, 8.762, 18.917], [7.726, 6.428, 22.741], [4.827, 10.448, 14.615], [4.227, 4.991, 24.277], [6.085, 4.811, 19.005], [2.475, 9.085, 23.851], [2.138, 0.187, 19.02], [5.676, 8.151, 16.71], [0.721, 2.544, 24.233], [4.172, 6.465, 20.612], [0.758, 5.113, 20.839], [6.22, 9.966, 17.741], [5.977, 7.84, 22.262], [5.344, 6.016, 16.234], [0.686, 1.696, 20.652], [0.684, 7.935, 19.741], [7.213, 9.16, 20.248], [7.74, 6.641, 20.604], [4.229, 7.794, 24.214], [6.52, 7.145, 18.306], [6.024, 10.712, 19.604], [2.475, 10.562, 22.467], [7.889, 4.694, 17.086], [4.543, 9.096, 19.86], [4.226, 6.426, 22.741], [0.165, 0.634, 18.127], [3.773, 8.605, 17.337], [2.235, 6.39, 18.517], [7.878, 5.564, 18.762], [0.666, 9.815, 15.172], [4.763, 4.047, 14.691], [0.436, 6.952, 18.004], [2.661, 1.969, 14.398], [1.392, 6.336, 12.367], [1.343, 9.12, 11.898], [3.728, 2.529, 16.642], [4.556, 5.869, 14.565], [5.973, 2.114, 18.598], [1.567, 0.87, 16.508], [0.255, 7.761, 14.317], [5.653, 3.698, 16.965], [9.59, 10.128, 19.37], [0.768, 6.034, 14.336], [7.433, 0.262, 16.134], [0.166, 5.889, 16.246], [5.726, 6.034, 13.015], [2.619, 5.861, 14.647], [9.583, 10.579, 16.537], [8.403, 6.402, 12.36], [9.873, 2.477, 18.28]]}, "notes_on_the_results": {"known_limit": "Where our DFT code holds a lanthanide's 4f shell in the core, it uses pslibrary's PAW files with an added f projector. That projector was set by agreement with VASP, so a repeat in VASP isn't wholly independent. "}, "run_times": ["melt and quench of 2 cells with the learned potential PET-MAD, 64 runs (168 atoms): 2,017 to 6,355 s each on 4 vCPUs (AMD EPYC, Intel Xeon).", "r²SCAN relaxation in our DFT code, 128 runs (168 atoms): 111 to 1,017 s each on 16 vCPUs (AMD EPYC, Intel Xeon).", "HSE06 single point in our DFT code, 4 runs (168 atoms): 610 to 1,222 s each on 16 vCPUs (AMD EPYC, Intel Xeon)."]}